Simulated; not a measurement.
{"title": "Infrared bands before and after a step. SiH₃CH₃(g) → SiH₂CH₃* + H*, at the two atoms of one dimer (bare Si and bare Ge) on Si(001)-2×1", "sort": "dissociative adsorption", "process": "epitaxy on Si from the vapour, or its doping, pretreatment or contamination", "equation": "SiH₃CH₃(g) → SiH₂CH₃* + H*", "surface": "Si(001)-2×1: rows of dimers, eight to a cell. It is clean. The site is the two atoms of one dimer (Si and Ge), which are bare. In the equation, * marks a group on the surface.", "molecules": ["methylsilane"], "series": [{"series": "dissociative adsorption, as the site's atoms change (reaction: SiH₃CH₃(g) → SiH₂CH₃* + H*; crystal: Si; face: (001)-2×1; cover of the other sites: none; site: the two atoms of one dimer)", "what_changes": "the site's atoms", "here": "at the two atoms of one dimer (bare Si and bare Ge)"}, {"series": "dissociative adsorption, as the reaction changes (crystal: Si; face: (001)-2×1; cover of the other sites: none; at the two atoms of one dimer (bare Si and bare Ge))", "what_changes": "the reaction", "here": "SiH₃CH₃(g) → SiH₂CH₃* + H*"}, {"series": "dissociative adsorption, as the crystal changes (reaction: SiH₃CH₃(g) → SiH₂CH₃* + H*; face: (001)-2×1; cover of the other sites: none; strain: that of growth on Si; at the two atoms of one dimer (bare Si and bare Ge))", "what_changes": "the crystal", "here": "Si"}, {"series": "dissociative adsorption, as the cover of the other sites changes (reaction: SiH₃CH₃(g) → SiH₂CH₃* + H*; crystal: Si; face: (001)-2×1; at the two atoms of one dimer (bare Si and bare Ge))", "what_changes": "the cover of the other sites", "here": "none"}, {"series": "dissociative adsorption, as the site changes (reaction: SiH₃CH₃(g) → SiH₂CH₃* + H*; crystal: Si; face: (001)-2×1; cover of the other sites: none; site's atoms: Si and Ge)", "what_changes": "the site", "here": "at the two atoms of one dimer (bare Si and bare Ge)"}], "method": {"structures": "The slab has 7 atomic layers, and was built at the bulk's r²SCAN+rVV10 lattice constants. Its lowest two layers are held, as is the underside's ending of H. The top's reconstruction and cover were chosen, and weren't tested against others. A learned potential (or in a few steps a rule) proposed the step's product, and r²SCAN+rVV10 in our DFT code relaxed it and the surface before the step. Lower forms may exist. The periodic cell is 15.37 by 15.37 Å at 90°, with about 10 Å of vacuum along z. For this record each method relaxed all but the 64 held atoms again, in that same cell, by our quasi-Newton optimiser on VASP's forces, to 0.015 eV/Å unless a doubt says otherwise.", "dft": "Plane-wave PAW DFT in VASP 6.6.1, with a cutoff of 520 eV, the single k-point (0.25, 0.25), Gaussian smearing of 0.02 eV, a dipole correction, and no spin unless a note says so. A value is r²SCAN+rVV10's unless it names another method.", "vibrations": "Each method's force constants are from central differences of its forces, at ±0.03 Å, or ±0.015 Å for an H on C, N, O, F or another H. Only the atoms whose positions are listed move: the added and the reacting groups, some other groups whose bond to H the step stretches, shortens or turns, and some of the atoms that hold them. The others are held in place, and atoms that a translation of the slab relates share their constants.", "bands": "A band gathers nearby modes with one assignment, and gives their summed intensity and their mean wavenumber, weighted by the intensities of r²SCAN+rVV10's modes. Another method's modes, and those with every moving H replaced by D, are matched by overlap, and left out where that is poor. Modes under 300 cm⁻¹ aren't given, nor the slab's own, nor most that are dark because like groups move out of phase. A band's coupling is the kinetic energy that the held neighbours would have as free masses, as a share of its own. It's stated from 4%, where the band is less sure, and the band is left out from 8%, or from 30% for a ligand's own motion. Some that are given still lie among the slab's own phonons, and would mix with them.", "assignments": "Our code makes the assignments, by each bond's share of the potential energy and the bends' kinetic energies. Shares are rough for bends, and for bonds in a ring or a bridge, so a name with a share under half is unsure too. “On” lists a group's bonded neighbours, and a dash says nothing of a bond's order. Symmetric and antisymmetric compare a bridge's bonds to like atoms, and otherwise the like bonds of the atom that is named first. A force constant is the Cartesian one between the bond's two atoms, along the bond, and not a valence one.", "intensities": "An intensity is the usual double-harmonic one, per mole of cells, for only the named directions of the field. The normal one is from the slope of the whole cell's dipole, so it includes the slab's screening, and is that for a field in the vacuum. That slope is found from the forces in fields of ±0.1 V/Å. The in-plane one sums both directions, from PBEsol's Born charges by perturbation theory, with no dipole correction. These are rough on so few k-points, and what their sum misses zero by is taken off the slab's own heavy atoms. ", "anharmonicity": "“With anharmonicity” is an estimate for stretches of H, which takes each bond as a Morse oscillator whose exponent is from DFT's forces at ±0.06 Å, with one exponent for all of a carbon's H. It's rough for hydrogen-bonded groups."}, "known_errors": ["Against 31 measured bands of groups on semiconductors, r²SCAN+rVV10's wavenumbers (with anharmonicity for stretches of H, and otherwise harmonic) are a median 0.6% off, or 12 cm⁻¹, with 12 too high. 30 are within 6%, and the worst is 7% off. Of 23 differences of 20 cm⁻¹ or more between like bands, 23 have the right sign, and their median error is 30%. That passed our marks, which were a median of 2.5%, nine in ten within 6%, four signs in five, and differences to 50%.", "Intensities weren't checked on surfaces. In 21 measured bands of 8 small gases, r²SCAN+rVV10's are a median 18% off, and lie between 0.7 and 1.6 times the measured ones, which are themselves unsure by 10 to 20%.", "On 10 structures, letting one more shell of atoms move moved the bands above 1200 cm⁻¹ by a median of under 0.1% (at most 0.9%), and moved or split the lower ones by a median 0.7% (at most 7.4%). The former's intensities of over 10 km/mol changed by a median of under 1% (at most 87%).", "On 10 structures, a cutoff of 800 eV with finer grids (or on a metal a finer k-mesh and semicore shells) moved the bands above 1200 cm⁻¹ by a median 0.4% (at most 0.9%), and moved or split the lower ones by a median 0.2% (at most 2.1%). The former's intensities of over 10 km/mol changed by a median 3% (at most 25%).", "Wavenumbers are unscaled, and are for this one structure at rest, with its periodic images moving in phase. Overtones, Fermi resonances, line widths, temperature, other conformers and sites, and coupling to groups that are held are all left out."], "after_the_step": {"moving_atoms": "GeSi₂CH₆", "modes_given": "19 of 30", "bands": [{"assignment": "antisymmetric C–H stretch of CH₃ on Si", "at": "C146", "modes": 2, "harmonic_per_cm": {"r²SCAN+rVV10": 3097, "rev-vdW-DF2": 3007, "PBEsol": 3038}, "range_per_cm": [3094, 3103], "with_anharmonicity_per_cm": 2969, "harmonic_with_D_per_cm": 2291, "normal_intensity_km_per_mol": {"r²SCAN+rVV10": 2.7, "rev-vdW-DF2": 2.6, "PBEsol": 0.9}, "in_plane_intensity_km_per_mol": {"PBEsol": 2.0}, "bond_Å": {"r²SCAN+rVV10": 1.094, "rev-vdW-DF2": 1.103, "PBEsol": 1.103}, "force_constant_eV_per_Å2": 30.2}, {"assignment": "symmetric C–H stretch of CH₃ on Si", "at": "C146", "modes": 1, "harmonic_per_cm": {"r²SCAN+rVV10": 3010, "rev-vdW-DF2": 2928, "PBEsol": 2949}, "with_anharmonicity_per_cm": 2883, "harmonic_with_D_per_cm": 2161, "normal_intensity_km_per_mol": {"r²SCAN+rVV10": 0.0, "rev-vdW-DF2": 0.0, "PBEsol": 0.0}, "in_plane_intensity_km_per_mol": {"PBEsol": 2.3}, "bond_Å": {"r²SCAN+rVV10": 1.094, "rev-vdW-DF2": 1.103, "PBEsol": 1.103}, "force_constant_eV_per_Å2": 30.2}, {"assignment": "Si–H stretch of SiH₂ on C and Ge", "at": "Si145", "modes": 2, "harmonic_per_cm": {"r²SCAN+rVV10": 2186, "rev-vdW-DF2": 2112, "PBEsol": 2125}, "range_per_cm": [2178, 2206], "by_field_per_cm": {"normal": 2206, "in_plane": 2184}, "with_anharmonicity_per_cm": 2108, "harmonic_with_D_per_cm": 1571, "normal_intensity_km_per_mol": {"r²SCAN+rVV10": 25, "rev-vdW-DF2": 25, "PBEsol": 20}, "in_plane_intensity_km_per_mol": {"PBEsol": 210}, "bond_Å": {"r²SCAN+rVV10": 1.487, "rev-vdW-DF2": 1.499, "PBEsol": 1.501}, "force_constant_eV_per_Å2": 16.4}, {"assignment": "Si–H stretch of SiH on Ge and two Si", "at": "Si11", "modes": 1, "harmonic_per_cm": {"r²SCAN+rVV10": 2159, "rev-vdW-DF2": 2076, "PBEsol": 2089}, "with_anharmonicity_per_cm": 2078, "harmonic_with_D_per_cm": 1553, "normal_intensity_km_per_mol": {"r²SCAN+rVV10": 10, "rev-vdW-DF2": 10, "PBEsol": 8.4}, "in_plane_intensity_km_per_mol": {"PBEsol": 12}, "bond_Å": {"r²SCAN+rVV10": 1.492, "rev-vdW-DF2": 1.506, "PBEsol": 1.508}, "force_constant_eV_per_Å2": 16.1}, {"assignment": "antisymmetric deformation of CH₃ on Si", "at": "C146", "modes": 2, "harmonic_per_cm": {"r²SCAN+rVV10": 1438, "rev-vdW-DF2": 1398, "PBEsol": 1373}, "harmonic_with_D_per_cm": 1038, "normal_intensity_km_per_mol": {"r²SCAN+rVV10": 4.4, "rev-vdW-DF2": 4.2, "PBEsol": 4.9}, "in_plane_intensity_km_per_mol": {"PBEsol": 36}}, {"assignment": "umbrella of CH₃ on Si", "at": "C146", "modes": 1, "harmonic_per_cm": {"r²SCAN+rVV10": 1264, "rev-vdW-DF2": 1235, "PBEsol": 1207}, "harmonic_with_D_per_cm": 993, "normal_intensity_km_per_mol": {"r²SCAN+rVV10": 0.2, "rev-vdW-DF2": 0.1, "PBEsol": 0.4}, "in_plane_intensity_km_per_mol": {"PBEsol": 2.9}}, {"assignment": "scissor of SiH₂ on C and Ge", "at": "Si145", "modes": 1, "harmonic_per_cm": {"r²SCAN+rVV10": 936, "rev-vdW-DF2": 903, "PBEsol": 888}, "harmonic_with_D_per_cm": 690, "normal_intensity_km_per_mol": {"r²SCAN+rVV10": 3.4, "rev-vdW-DF2": 2.9, "PBEsol": 1.8}, "in_plane_intensity_km_per_mol": {"PBEsol": 82}}, {"assignment": "rock of CH₃ on Si", "at": "C146", "share_percent": 62, "mixed_with": "wag of SiH₂ on C and Ge (20%)", "modes": 2, "harmonic_per_cm": {"r²SCAN+rVV10": 859, "rev-vdW-DF2": 833, "PBEsol": 818}, "range_per_cm": [855, 883], "harmonic_with_D_per_cm": 670, "normal_intensity_km_per_mol": {"r²SCAN+rVV10": 110, "rev-vdW-DF2": 98, "PBEsol": 100}, "in_plane_intensity_km_per_mol": {"PBEsol": 250}}, {"assignment": "Si–C stretch of CH₃ on Si", "at": "C146", "modes": 1, "harmonic_per_cm": {"r²SCAN+rVV10": 709, "rev-vdW-DF2": 687, "PBEsol": 697}, "harmonic_with_D_per_cm": 631, "normal_intensity_km_per_mol": {"r²SCAN+rVV10": 12, "rev-vdW-DF2": 15, "PBEsol": 10}, "in_plane_intensity_km_per_mol": {"PBEsol": 18}, "bond_Å": {"r²SCAN+rVV10": 1.868, "rev-vdW-DF2": 1.881, "PBEsol": 1.872}, "force_constant_eV_per_Å2": 14.5}, {"assignment": "wag of SiH₂ on C and Ge", "at": "Si145", "share_percent": 43, "mixed_with": "rock of CH₃ on Si (39%); Si–C stretch of CH₃ on Si (17%)", "modes": 1, "harmonic_per_cm": {"r²SCAN+rVV10": 669, "rev-vdW-DF2": 647, "PBEsol": 636}, "harmonic_with_D_per_cm": 492, "normal_intensity_km_per_mol": {"r²SCAN+rVV10": 7.3, "rev-vdW-DF2": 8.0, "PBEsol": 10}, "in_plane_intensity_km_per_mol": {"PBEsol": 28}}, {"assignment": "bend of SiH on Ge and two Si", "at": "Si11", "modes": 2, "harmonic_per_cm": {"r²SCAN+rVV10": 618, "rev-vdW-DF2": 591, "PBEsol": 582}, "range_per_cm": [606, 623], "harmonic_with_D_per_cm": 459, "normal_intensity_km_per_mol": {"r²SCAN+rVV10": 0.4, "rev-vdW-DF2": 0.4, "PBEsol": 0.2}, "in_plane_intensity_km_per_mol": {"PBEsol": 490}}, {"assignment": "twist of SiH₂ on C and Ge", "at": "Si145", "share_percent": 71, "mixed_with": "rock of CH₃ on Si (23%)", "modes": 1, "harmonic_per_cm": {"r²SCAN+rVV10": 602, "rev-vdW-DF2": 581, "PBEsol": 572}, "harmonic_with_D_per_cm": 432, "normal_intensity_km_per_mol": {"r²SCAN+rVV10": 0.0, "rev-vdW-DF2": 0.0, "PBEsol": 0.1}, "in_plane_intensity_km_per_mol": {"PBEsol": 60}}, {"assignment": "rock of SiH₂ on C and Ge", "at": "Si145", "mixed_with": "rock of CH₃ on Si (17%)", "modes": 1, "harmonic_per_cm": {"r²SCAN+rVV10": 444, "rev-vdW-DF2": 427, "PBEsol": 418}, "harmonic_with_D_per_cm": 334, "normal_intensity_km_per_mol": {"r²SCAN+rVV10": 1.1, "rev-vdW-DF2": 1.2, "PBEsol": 0.8}, "in_plane_intensity_km_per_mol": {"PBEsol": 3.1}}, {"assignment": "Ge–Si stretch of SiH₂ on C and Ge", "at": "Si145", "share_percent": 69, "mixed_with": "motion of the slab's own bonds (28%)", "modes": 1, "harmonic_per_cm": {"r²SCAN+rVV10": 354, "rev-vdW-DF2": 341, "PBEsol": 345}, "harmonic_with_D_per_cm": 338, "normal_intensity_km_per_mol": {"r²SCAN+rVV10": 0.1, "rev-vdW-DF2": 0.0, "PBEsol": 0.0}, "in_plane_intensity_km_per_mol": {"PBEsol": 0.9}, "bond_Å": {"r²SCAN+rVV10": 2.378, "rev-vdW-DF2": 2.393, "PBEsol": 2.382}, "force_constant_eV_per_Å2": 8.4}], "agreement": "rev-vdW-DF2's wavenumbers lie a mean 3.3% below r²SCAN+rVV10's, and it agrees on the order of 14 of 14 pairs of bands 20 to 200 cm⁻¹ apart. PBEsol's wavenumbers lie a mean 3.9% below r²SCAN+rVV10's, and it agrees on the order of 14 of 14 pairs of bands 20 to 200 cm⁻¹ apart.", "positions_Å": "Si11 8.32 7.68 13.73; Ge12 10.77 7.69 13.82; Si145 11.90 7.54 15.91; C146 11.88 5.78 16.52; H147 12.36 5.70 17.50; H148 10.86 5.40 16.61; H149 12.43 5.13 15.83; H150 7.81 7.68 15.13; H151 11.25 8.47 16.87; H152 13.29 8.01 15.67"}, "difference_spectrum": {"about": "r²SCAN+rVV10's harmonic spectrum of the moving groups alone, after the step less before, for a field along the normal, with Gaussian lines 20 cm⁻¹ wide at half height. These are its largest peaks above 1000 cm⁻¹ that come from the bands given, each as the km/mol of one line of the same height. A band that only shifts makes a loss beside a gain, though one of the two can be too low or too weak to be listed. Gases aren't included. Nor are any groups that were held, whose intensities can change by as much or more, as an adsorbate screens or turns them.", "peaks": [{"per_cm": 3094, "gain": 2.6, "mostly": "antisymmetric C–H stretch of CH₃ on Si"}, {"per_cm": 2206, "gain": 25, "mostly": "Si–H stretch of SiH₂ on C and Ge"}, {"per_cm": 2159, "gain": 10, "mostly": "Si–H stretch of SiH on Ge and two Si"}, {"per_cm": 1440, "gain": 4.4, "mostly": "antisymmetric deformation of CH₃ on Si"}]}, "notes": ["No bands were calculated before the step, where the reacting site has only bare atoms."], "run_times": ["r²SCAN+rVV10 relaxation in VASP, after a rough warm-up in PBEsol (152 atoms): 1,321 s on 32 vCPUs (AMD EPYC).", "r²SCAN+rVV10 force constants and dipole derivatives by finite differences in VASP, after a rough warm-up in PBEsol, 3 runs (152 atoms): 8,373 to 11,794 s each on 32 vCPUs (AMD EPYC).", "r²SCAN+rVV10 forces in two fields along the normal in VASP, after a rough warm-up in PBEsol (152 atoms): 761 s on 32 vCPUs (AMD EPYC).", "rev-vdW-DF2 relaxation in VASP, after a rough warm-up in PBEsol (152 atoms): 2,106 s on 16 vCPUs (AMD EPYC).", "rev-vdW-DF2 force constants and dipole derivatives by finite differences in VASP, after a rough warm-up in PBEsol, 2 runs (152 atoms): 6,807 to 16,018 s each on 16 vCPUs (AMD EPYC, Intel Xeon).", "rev-vdW-DF2 forces in two fields along the normal in VASP, after a rough warm-up in PBEsol (152 atoms): 1,513 s on 16 vCPUs (AMD EPYC).", "PBEsol relaxation in VASP, after a rough warm-up in PBEsol (152 atoms): 732 s on 16 vCPUs (AMD EPYC).", "PBEsol force constants and dipole derivatives by finite differences in VASP, after a rough warm-up in PBEsol, 2 runs (152 atoms): 3,442 to 4,701 s each on 16 vCPUs (AMD EPYC).", "PBEsol Born charges by perturbation theory in VASP, after a rough warm-up in PBEsol (152 atoms): 2,546 s on 16 vCPUs (AMD EPYC).", "PBEsol forces in two fields along the normal in VASP, after a rough warm-up in PBEsol (152 atoms): 735 s on 16 vCPUs (AMD EPYC)."]}